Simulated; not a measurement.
{"formula": "Ag3PS4", "space_group": "P-43n", "property": "orbital make-up of the electronic states", "method": {"name": "r²SCAN, with Löwdin's projections of the states", "program": "our DFT code", "known_error": "In our tests on 61 crystals, our DFT code and VASP agreed within 0.05 eV on a centre and 1 point on a share nine times in ten, but another choice of orbitals often changes a share by 10 to 60% of itself, and typically moves a centre by 0.1 eV, or by 0.3 for an early metal's d and 0.7 for a metal's p."}, "notes": ["Our DFT code projects the states on free atoms' orbitals, made orthogonal by Löwdin's method, and our own script averages over energy, so counts and shares are approximate.", "A shell's centre is the mean energy of the middle 80% of its filled states, over all its element's atoms, and its marks are the means around their 10% and 90% points. Its count includes its share of the bonds, so a formally empty shell has one too.", "Energies are from the valence-band top, and states are counted down to −12 eV, or −17 for P 3p and S 3p. A shell may have gaps between its marks, so its centre is a mean and needn't be a level. Weight in a distant band can pull a mark far out, and the centre too.", "The shares of the highest filled and the lowest empty state are means over any states that are degenerate with them. Those within 0.3 eV can differ, since a flatter band nearby can outweigh that state.", "The remaining notes are on the crystal's structure and ground state.", "r²SCAN puts Cu's and Ag's filled d levels too high, so such a compound's gap is typically 0.6 to 1.1 eV too narrow, and can close."], "caution": "Some of these results are doubtful; see the notes after them.", "structure": {"cell": {"a": 6.926}, "sites": [["Ag", "6c", 0.25, 0.5, 0], ["P", "2a", 0, 0, 0], ["S", "8e", 0.1718, 0.1718, 0.1718]], "relaxed_in": "r²SCAN", "starting_structure": "a calculated one from the Open Quantum Materials Database"}, "values": {"filled_shells": {"Ag 4d": {"electrons_per_atom": 9.9, "centre_eV": -3.64, "lower_mark_eV": -4.8, "upper_mark_eV": -2.1}, "P 3p": {"electrons_per_atom": 2.8, "centre_eV": null, "lower_mark_eV": null, "upper_mark_eV": -4.0}, "S 3p": {"electrons_per_atom": 4.7, "centre_eV": -3.81, "lower_mark_eV": -7.0, "upper_mark_eV": -0.9}}, "shares_within_0.3_eV_of_the_valence_band_top_percent": {"S 3p": 69, "Ag 4d": 28, "P 3p": 1, "the rest": 3}, "shares_within_0.3_eV_of_the_conduction_band_bottom_percent": {"S 3p": 8, "Ag 4d": 3, "the rest": 89}, "shares_of_the_highest_filled_state_percent": {"S 3p": 69, "Ag 4d": 29, "the rest": 2}, "shares_of_the_lowest_empty_state_percent": {"S 3p": 3, "Ag 4d": 3, "the rest": 94}}, "ground_state": {"method": "r²SCAN", "program": "our DFT code", "energy_above_hull_meV_per_atom": 27, "magnetic_order": "none"}, "notes_on_the_results": {"notes": ["Part of P 3p lies far down, among the s bands, which pull its lower mark down to −14.1 eV, and can pull its centre too, which comes out at −8.67 eV, so neither is given as a value.", "The rest of the states lies in shells that aren't named, such as most elements' outer s, or in no orbital, as between the atoms. At the conduction-band bottom it is so large that the named shells are a poor description. Most metals' empty p shells aren't projected on, so their neighbours' counts and shares take in part of that weight.", "The remaining notes are on the crystal's structure and ground state.", "The crystal lies 27 meV per atom above another structure of this formula, a measured one (COD 1510028) in space group Pmn2_1."]}, "run_times": {"this_property": ["Our DFT code, r²SCAN single point with density of states (16 atoms, 4×4×4 k-mesh, 8×8×8 k-mesh for the density of states): 16 s on 16 vCPUs (AMD EPYC)."]}}